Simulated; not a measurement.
{"material": "amorphous SiO₂/largely crystalline HfO₂ with an oxide layer of 75% Pm and 25% Ce", "family": "dipole layers between amorphous silica and largely crystalline hafnia", "design": {"dopant": "Ce", "codopant": "Pm", "share": 75}, "added_cations_1e14_per_cm2": {"Ce": 1.81, "Pm": 5.44}, "method": "Learned potentials made this structure. NEP89 quenched the two films, and PET-MAD relaxed them, and then, with every mass set to 25 u, melted the middle of the stack at 5000 K, held it at 3200 K for 4.5 ps, cooled it to 1400 K in 9 ps and then to 100 K, and relaxed it. r²SCAN in our DFT code at 500 eV (PAW, Γ point, dipole correction) then relaxed it for up to 12 steps, towards 0.12 eV/Å. Atoms tagged 0 stayed where the potentials put them, and those tagged 2 moved as one body. The undoped stacks' and crystalline oxides' values were calculated beforehand in our DFT code, with the same PAW files. A threshold shift is the vacuum step of a blank, which is the same stack with a layer of HfO₂, less this stack's. The learned potential is poor for open 4f shells, so it melted La in place of Pm, and only the DFT relaxation tells the two apart. There Pm is trivalent, with its 4f electrons held in the core, so their levels are left out of the gap.", "check_against_measurements": "This method missed its check: for six elements, differences between mean shifts were 0.32 V off, where 0.25 was allowed and predicting no change gives 0.44. That supports a large change's direction, and not its size. The other quantities are unchecked. No measured shift was compared for Ce. No measured shift was compared for Pm.", "limits": "There is no silicon channel, gate metal or fixed charge, and the layer was put at the interface by hand. The potentials have no explicit long-range electrostatics. PET-MAD's energies favour large dipoles more than r²SCAN's do, so it probably exaggerates differences between layers. The slab's free faces can set its gap. The melt's height is fixed by an assumed volume for each oxide, which the added thickness mostly repeats.", "note": "This is one small glass. Its step scatters from glass to glass by 0.6 to 1.2 V, depending on the layer, so only the mean of many is a prediction. A state's shares are as our DFT code divides it among the atoms, and another division would give other shares.", "caution": "Some of these results are doubtful; see the notes after them.", "zero_of_the_shifts": "The blank only adds HfO₂ to HfO₂, which should shift nothing, yet its vacuum step lies 0.26 ± 0.05 V from that of the stack with no layer, for an unknown cause. So the zero of these shifts is unsure by about that much, and those from the blank were mostly more negative than the measured ones.", "threshold_shift_of_all_cells_V": {"mean": -0.546, "standard_error": 0.064, "cells": 127, "mean_from_the_stack_with_no_layer": -0.279}, "r2SCAN": {"vacuum_step_hafnia_less_silica_eV": -0.485, "slab_gap_eV": 0.942, "highest_filled_state_shares": {"O": 0.93, "Si": 0.0, "Hf": 0.06, "Pm": 0.01, "Ce": 0.0}, "lowest_empty_state_shares": {"O": 0.03, "Si": 0.0, "Hf": 0.0, "Pm": 0.0, "Ce": 0.97}, "threshold_shift_V": -0.617, "largest_force_left_eV_per_angstrom": 0.33, "dopants": {"Ce": {"effective_coordination_number": 3.41, "oxygen_bond_angstrom": 2.135, "share_of_its_oxygens_on_Si": 0.29, "share_of_its_oxygens_on_Hf": 0.57}, "Pm": {"effective_coordination_number": 5.57, "oxygen_bond_angstrom": 2.357, "share_of_its_oxygens_on_Si": 0.33, "share_of_its_oxygens_on_Hf": 0.77}}, "Si_O_Si_bridges": 42, "oxygens_on_one_Si": 12, "O_O_bonds": 0}, "structure_from_the_learned_potentials": {"cell_angstrom": [10.5, 10.5, 29.0], "elements": "O Si O Si O O Si Si O Si O Si O O O O Si O O O O Si Si O O O Si O O O O O Si O O O O Si O O O O Si O O Si Si Si O O O Si O O Si O O O O O O Si Si O O O O O Si Si Si Si O O O O O Hf O Hf O Hf O O O O Hf O O O Hf O O O Hf Hf O O O O O Hf O O O Hf O O O O O Hf Hf Hf Hf Hf Hf O O Hf O O O O Hf Hf O Hf O O Hf O Hf O O O O Hf Hf Hf O O O O O Pm O O Pm O Pm Ce Pm O O O Pm O O Pm O O O Ce O", "tags": "110001111000001110101000011001101010100010010100000011001001111111111100121211121111221212211211111221221222122112122122212212122222111122121211111111111111111111111", "positions_angstrom": [[1.04, 9.163, 13.424], [7.075, 1.269, 10.552], [5.775, 4.204, 5.395], [0.482, 7.724, 6.038], [7.397, 4.171, 7.405], [2.21, 3.318, 9.644], [4.349, 0.473, 11.769], [0.666, 8.638, 11.953], [3.434, 6.89, 13.681], [7.151, 4.893, 5.958], [1.87, 5.605, 8.274], [2.647, 4.184, 8.284], [4.549, 8.046, 6.296], [10.038, 4.964, 7.27], [7.006, 2.499, 9.499], [8.558, 6.472, 11.928], [5.975, 6.732, 9.784], [0.224, 9.252, 5.494], [7.242, 7.834, 9.774], [6.677, 8.81, 7.409], [5.719, 1.22, 11.422], [1.114, 0.074, 5.947], [10.056, 5.0, 5.639], [2.691, 8.866, 8.199], [0.391, 0.531, 7.315], [10.329, 4.514, 11.966], [2.22, 2.77, 12.352], [0.072, 7.45, 7.614], [1.223, 1.496, 5.165], [10.151, 5.987, 9.764], [0.446, 0.909, 15.315], [8.544, 4.627, 5.134], [2.658, 9.671, 9.662], [0.797, 4.043, 5.158], [2.859, 4.22, 12.145], [3.434, 2.932, 5.45], [7.072, 10.337, 9.716], [5.918, 7.465, 6.927], [4.088, 4.281, 7.549], [10.306, 6.548, 5.156], [6.168, 6.404, 12.962], [8.363, 1.619, 7.5], [0.286, 5.98, 8.294], [0.945, 2.198, 11.452], [2.669, 10.062, 6.0], [7.189, 5.51, 12.074], [9.507, 0.617, 8.122], [7.537, 9.067, 8.755], [5.611, 6.534, 8.22], [2.092, 7.518, 5.986], [8.942, 9.605, 8.227], [4.738, 3.371, 6.352], [8.214, 1.195, 11.682], [10.142, 1.577, 9.353], [7.131, 2.637, 7.89], [1.788, 3.089, 7.412], [0.706, 6.957, 11.973], [5.706, 2.26, 7.123], [6.842, 6.506, 5.99], [6.579, 5.44, 10.54], [4.037, 9.992, 10.493], [1.175, 1.961, 9.845], [4.326, 10.27, 14.832], [4.531, 10.195, 13.178], [4.622, 7.165, 10.528], [1.822, 8.803, 10.764], [3.283, 1.612, 12.047], [2.045, 0.651, 9.453], [1.8, 1.8, 15.25], [10.022, 5.95, 11.403], [1.808, 2.898, 5.774], [3.081, 8.616, 6.634], [3.793, 7.948, 17.968], [2.137, 8.866, 23.862], [5.774, 4.818, 20.192], [5.638, 8.864, 23.858], [4.023, 8.765, 15.305], [2.195, 3.624, 18.354], [0.204, 3.47, 18.603], [3.888, 2.467, 23.424], [1.92, 5.074, 20.148], [3.524, 8.321, 19.836], [8.601, 2.393, 19.53], [9.24, 9.014, 16.976], [3.89, 3.936, 22.033], [7.39, 3.935, 22.042], [5.37, 7.265, 14.618], [2.146, 6.423, 23.806], [3.05, 5.232, 17.689], [0.387, 3.939, 22.045], [7.387, 2.462, 23.428], [7.593, 6.243, 18.69], [5.443, 7.645, 20.002], [9.137, 6.422, 23.813], [7.458, 7.777, 19.9], [0.061, 1.848, 19.894], [1.617, 2.659, 13.852], [9.509, 7.873, 19.72], [1.648, 2.871, 16.44], [2.141, 3.615, 23.854], [7.392, 1.21, 21.842], [7.354, 9.521, 16.201], [3.896, 6.464, 21.848], [0.38, 1.213, 21.847], [1.243, 8.964, 16.806], [5.64, 5.053, 22.33], [0.385, 9.185, 22.048], [7.391, 6.463, 21.851], [7.198, 9.265, 18.57], [3.886, 9.184, 22.041], [9.136, 3.614, 23.862], [7.486, 4.163, 19.492], [3.973, 1.35, 19.778], [3.889, 7.715, 23.434], [0.318, 6.151, 19.653], [0.387, 7.718, 23.441], [9.138, 5.054, 22.338], [2.143, 2.329, 20.015], [5.639, 1.17, 23.794], [7.388, 7.715, 23.438], [3.887, 1.209, 21.842], [9.206, 0.01, 20.223], [7.39, 9.182, 22.044], [5.639, 6.42, 23.807], [0.003, 9.313, 15.221], [0.386, 2.466, 23.432], [0.327, 0.685, 18.355], [5.639, 10.298, 22.325], [0.39, 6.465, 21.856], [9.136, 8.866, 23.866], [2.136, 10.302, 22.331], [5.635, 3.612, 23.854], [0.093, 9.177, 18.518], [7.566, 0.97, 17.302], [5.513, 10.466, 20.249], [9.178, 5.041, 20.294], [2.136, 1.174, 23.798], [9.136, 10.302, 22.332], [7.339, 0.669, 19.407], [2.141, 5.055, 22.332], [3.713, 2.248, 17.984], [9.134, 1.171, 23.805], [5.954, 2.214, 19.197], [2.761, 10.202, 19.981], [1.538, 7.862, 19.466], [7.777, 9.352, 12.496], [0.111, 6.161, 17.623], [4.738, 5.874, 15.812], [9.347, 2.892, 13.093], [7.309, 3.994, 17.486], [5.673, 2.448, 16.833], [3.134, 6.305, 11.862], [2.38, 6.972, 16.304], [7.516, 4.069, 12.627], [6.593, 8.867, 14.319], [5.616, 0.341, 15.673], [5.281, 6.123, 18.032], [8.689, 10.122, 14.694], [9.199, 4.077, 15.313], [9.542, 2.42, 16.847], [9.743, 9.124, 11.472], [6.923, 7.419, 16.251], [3.172, 0.92, 15.143], [8.887, 6.125, 16.333], [10.088, 7.283, 15.056]]}, "structure_after_r2SCAN": {"cell_angstrom": [10.5, 10.5, 29.0], "elements": "O Si O Si O O Si Si O Si O Si O O O O Si O O O O Si Si O O O Si O O O O O Si O O O O Si O O O O Si O O Si Si Si O O O Si O O Si O O O O O O Si Si O O O O O Si Si Si Si O O O O O Hf O Hf O Hf O O O O Hf O O O Hf O O O Hf Hf O O O O O Hf O O O Hf O O O O O Hf Hf Hf Hf Hf Hf O O Hf O O O O Hf Hf O Hf O O Hf O Hf O O O O Hf Hf Hf O O O O O Pm O O Pm O Pm Ce Pm O O O Pm O O Pm O O O Ce O", "tags": "110001111000001110101000011001101010100010010100000011001001111111111100121211121111221212211211111221221222122112122122212212122222111122121211111111111111111111111", "positions_angstrom": [[1.264, 8.909, 13.295], [7.106, 1.25, 10.568], [5.775, 4.204, 5.395], [0.482, 7.724, 6.038], [7.397, 4.171, 7.405], [2.236, 3.387, 9.666], [4.519, 0.135, 11.666], [0.763, 8.57, 11.815], [3.402, 6.267, 13.63], [7.151, 4.893, 5.958], [1.87, 5.605, 8.274], [2.647, 4.184, 8.284], [4.549, 8.046, 6.296], [10.038, 4.964, 7.27], [7.031, 2.482, 9.503], [8.702, 6.249, 11.925], [6.003, 6.636, 9.786], [0.224, 9.252, 5.494], [7.166, 7.864, 9.806], [6.677, 8.81, 7.409], [5.71, 1.176, 11.381], [1.114, 0.074, 5.947], [10.056, 5.0, 5.639], [2.691, 8.866, 8.199], [0.391, 0.531, 7.315], [10.782, 4.496, 11.96], [2.395, 2.282, 12.364], [0.072, 7.45, 7.614], [1.223, 1.496, 5.165], [10.105, 5.849, 9.725], [0.652, 0.315, 15.29], [8.544, 4.627, 5.134], [2.732, 9.73, 9.583], [0.797, 4.043, 5.158], [3.272, 3.61, 12.242], [3.434, 2.932, 5.45], [7.099, 10.358, 9.681], [5.918, 7.465, 6.927], [4.088, 4.281, 7.549], [10.306, 6.548, 5.156], [6.204, 5.806, 12.806], [8.363, 1.619, 7.5], [0.286, 5.98, 8.294], [1.082, 2.034, 11.382], [2.669, 10.062, 6.0], [7.372, 5.23, 11.857], [9.507, 0.617, 8.122], [7.537, 9.067, 8.755], [5.611, 6.534, 8.22], [2.092, 7.518, 5.986], [8.942, 9.605, 8.227], [4.738, 3.371, 6.352], [8.255, 1.096, 11.687], [10.221, 1.564, 9.337], [7.131, 2.637, 7.89], [1.788, 3.089, 7.412], [0.899, 6.91, 11.678], [5.706, 2.26, 7.123], [6.842, 6.506, 5.99], [6.813, 5.344, 10.317], [4.201, 9.776, 10.312], [1.276, 1.949, 9.762], [4.547, 9.742, 14.632], [4.915, 9.776, 12.986], [4.615, 6.76, 10.609], [1.744, 9.056, 10.632], [3.229, 0.962, 12.061], [2.281, 0.768, 9.299], [1.984, 1.208, 15.13], [10.177, 5.843, 11.366], [1.808, 2.898, 5.774], [3.081, 8.616, 6.634], [4.171, 7.303, 17.666], [2.412, 8.08, 23.523], [6.025, 4.088, 19.83], [5.913, 8.078, 23.519], [4.201, 8.226, 15.012], [2.546, 2.98, 18.134], [0.507, 2.86, 18.384], [4.163, 1.681, 23.085], [2.203, 4.328, 19.868], [3.829, 7.574, 19.543], [8.905, 1.665, 19.204], [9.507, 8.339, 16.772], [4.166, 3.15, 21.694], [7.665, 3.149, 21.703], [5.566, 6.725, 14.444], [2.421, 5.637, 23.467], [3.433, 4.594, 17.542], [0.662, 3.153, 21.706], [7.662, 1.676, 23.09], [7.863, 5.513, 18.368], [5.749, 6.866, 19.692], [9.412, 5.636, 23.474], [7.742, 7.037, 19.604], [0.383, 1.201, 19.614], [1.676, 2.133, 13.791], [9.806, 7.089, 19.371], [1.891, 2.298, 16.29], [2.416, 2.829, 23.515], [7.667, 0.424, 21.503], [7.616, 8.873, 16.043], [4.171, 5.678, 21.509], [0.655, 0.427, 21.508], [1.513, 8.293, 16.581], [5.915, 4.268, 21.991], [0.66, 8.399, 21.709], [7.666, 5.677, 21.512], [7.436, 8.539, 18.265], [4.161, 8.398, 21.702], [9.411, 2.828, 23.523], [7.747, 3.436, 19.184], [4.229, 0.584, 19.453], [4.164, 6.93, 23.096], [0.596, 5.375, 19.314], [0.662, 6.932, 23.102], [9.413, 4.268, 21.999], [2.452, 1.606, 19.734], [5.914, 0.384, 23.455], [7.663, 6.929, 23.099], [4.162, 0.424, 21.503], [9.474, -0.805, 19.886], [7.665, 8.396, 21.705], [5.914, 5.634, 23.468], [0.247, 8.735, 15.06], [0.661, 1.68, 23.093], [0.584, 0.033, 18.09], [5.914, 9.512, 21.986], [0.665, 5.679, 21.517], [9.411, 8.08, 23.527], [2.411, 9.516, 21.992], [5.91, 2.826, 23.516], [0.401, 8.495, 18.306], [7.885, 0.296, 17.055], [5.761, 9.688, 19.91], [9.44, 4.305, 19.968], [2.411, 0.388, 23.46], [9.411, 9.516, 21.993], [7.635, -0.066, 19.138], [2.416, 4.269, 21.993], [4.035, 1.589, 17.71], [9.409, 0.386, 23.466], [6.264, 1.481, 18.946], [2.983, 9.442, 19.668], [1.866, 7.072, 19.137], [7.894, 9.339, 12.52], [0.476, 5.464, 17.255], [4.897, 5.324, 15.591], [9.66, 2.745, 12.862], [7.634, 3.259, 17.168], [6.024, 1.728, 16.672], [3.086, 5.71, 11.834], [2.71, 6.325, 16.193], [7.844, 3.773, 12.24], [6.839, 8.277, 14.151], [5.841, -0.256, 15.502], [5.604, 5.474, 17.736], [8.92, 9.605, 14.561], [9.502, 3.45, 15.059], [9.802, 1.806, 16.689], [9.766, 8.954, 11.498], [7.137, 6.73, 16.004], [3.376, 0.372, 14.924], [9.182, 5.506, 16.047], [10.282, 6.722, 14.754]]}, "notes_on_the_results": {"known_limit": "Where our DFT code holds a lanthanide's 4f shell in the core, it uses pslibrary's PAW files with an added f projector. That projector was set by agreement with VASP, so a repeat in VASP isn't wholly independent. "}, "run_times": ["melt and quench of 2 cells with the learned potential PET-MAD, 64 runs (165 atoms): 2,588 to 6,067 s each on 4 vCPUs (AMD EPYC, Intel Xeon).", "r²SCAN relaxation in our DFT code, 128 runs (165 atoms): 529 to 2,604 s each on 16 vCPUs (AMD EPYC, Intel Xeon).", "HSE06 single point in our DFT code, 4 runs (165 atoms): 817 to 1,322 s each on 16 vCPUs (AMD EPYC, Intel Xeon)."]}